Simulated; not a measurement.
{"formula": "Rb2TeBr6", "space_group": "Fm-3m", "property": "effective masses", "method": {"name": "r²SCAN+rVV10 without spin–orbit coupling or phonons, as the bare bands' conductivity masses, averaged over each edge's carriers at 300 K", "program": "The DFT code and BoltzTraP2 26.3.1", "known_error": "In our tests against HSE06 with spin–orbit coupling, r²SCAN's mean masses were 8% off for the electrons of 12 semiconductors and 13% off for the holes of nine, which were mostly too light."}, "notes": ["The distance to the next band is the least at one k-point, among the states within 0.1 eV of the edge.", "Spin–orbit coupling on its heavy atoms can change the masses markedly.", "The remaining notes are on the crystal's structure and ground state.", "The gap of a halide in r²SCAN+rVV10 is typically 25 to 35% too narrow, by our tests."], "structure": {"cell": {"a": 10.701}, "sites": [["Rb", "8c", 0.25, 0.25, 0.25], ["Te", "4a", 0, 0, 0], ["Br", "24e", 0.2528, 0, 0]], "relaxed_in": "r²SCAN+rVV10", "starting_structure": "a calculated one from the Materials Project"}, "values": {"electron_mass_mₑ": 0.4, "electron_density_of_states_mass_mₑ": 0.99, "effective_density_of_conduction_states_at_300_K_per_cm3": 2.5e+19, "conduction_bottom_at": "L", "distance_to_the_next_conduction_band_eV": 1.18, "hole_mass_mₑ": 1.6, "hole_density_of_states_mass_mₑ": 7.2, "effective_density_of_valence_states_at_300_K_per_cm3": 4.9e+20, "valence_top_at": "W", "distance_to_the_next_valence_band_eV": 0.47}, "ground_state": {"method": "r²SCAN+rVV10", "program": "dft", "energy_above_hull_meV_per_atom": 0, "magnetic_order": "none"}, "run_times": {"this_property": ["r²SCAN+rVV10 single point with band energies, 2 runs (9 atoms, 3×3×3 k-mesh): 9 s (bands at 16 k-points) and 9 s (bands at 22 k-points) on 4 vCPUs (AMD EPYC).", "r²SCAN+rVV10 single point with band energies, 4 runs (9 atoms, 3×3×3 k-mesh): from 8 s (bands at 87 k-points) to 17 s (bands at 320 k-points) on 16 vCPUs (AMD EPYC), summing to 48 s.", "BoltzTraP2, band interpolation and Boltzmann transport (9 atoms, 2 bands, 285 irreducible k-points): 7 s on 4 vCPUs (AMD EPYC).", "Together these used 14 vCPU-minutes."]}}